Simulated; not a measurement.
{"formula": "CoS2", "space_group": "Pa-3", "property": "relaxed structure and ground state", "method": {"name": "PBE", "program": "dft", "in_general": "The crystal is relaxed with density functional theory in a plane-wave PAW code, using PBE, a GGA functional, with spin. DFT starts from a learned potential's guess (PET-MAD or PET-OMat) where that lies near the starting structure, and from the starting structure too where the guess goes far. A few collinear magnetic orders are tried wherever a moment survives, and the relaxation keeps the starting symmetry unless such an order lowers it. All this is at 0 K, for perfectly ordered crystals, without zero-point energy, spin–orbit coupling, a Hubbard U or long-range dispersion forces.", "caveats": ["The ground state's runs didn't search the filling of the open d or f shell, so a state of lower energy, perhaps with a gap, may have been missed."]}, "notes": ["The Co ions lie on a symmetry axis with their d level partly filled, and no run started from a Jahn–Teller distortion that alternates from ion to ion. So PBE could have missed a gap that needs such a distortion, or an order of the orbitals or charges."], "values": {"volume_Å3_per_atom": 13.92, "density_g_per_cm3": 4.89, "formation_energy_eV_per_atom": -0.365, "band_gap_eV": 0.0, "magnetic_order": "ferromagnetic", "net_spin_moment_μB_per_formula_unit": 1.0, "largest_atomic_spin_moment_μB": 0.9}, "structure": {"cell": {"a": 5.507}, "sites": [["Co", "4a", 0, 0, 0], ["S", "8c", 0.3874, 0.3874, 0.3874]], "relaxed_in": "PBE", "starting_structure": "a measured one from the Crystallography Open Database", "before_relaxation": {"space_group": "Pa-3", "cell": {"a": 5.538}, "sites": [["Co", "4a", 0, 0, 0], ["S", "8c", 0.3899, 0.3899, 0.3899]]}}, "measured": ["Measured at an unlisted temperature: a = 5.538 Å (Nowack et al., Acta Crystallographica B, 1991; COD 9007682). The relaxed volume is 1.7% smaller. In the measured cell, the relaxed fractional coordinates put every atom within 0.03 Å of its measured place."], "notes_on_the_results": {"notes": ["Relaxed CoS₂: space group Pa-3, 12 atoms in the primitive cell, 13.92 Å³ per atom, 4.89 g/cm³", "Neighbours: Co has 6 S at 2.31 Å [CoS₆ octahedron, angles 86 to 94°]. S has 1 S at 2.15 Å and 3 Co at 2.31 Å. The shortest Co–Co distance is 3.89 Å.", "Formation energy: −0.365 eV per atom, from ferromagnetic hcp Co (space group P6_3/mmc) and orthorhombic S₈ (space group Fddd).", "Magnetism: ferromagnetic, with a net moment of 1.00 μB per formula unit (μ₀M = 0.279 T). The moments within atomic spheres, whose radii are about 0.4 of each atom's shortest bond and so grow with it, are Co 0.90, S 0.03 μB.", "This is the lowest state found from 13 collinear starts. On the structure relaxed from parallel spins, rougher runs with fewer k-points give the states these energies in meV per Co, by the share of Co–Co pairs that are opposed: parallel, 0; 1/3 at 3.89 Å and 1/3 at 5.51 Å, +31; 1/4 at 3.89 Å and half at 5.51 Å, +32; half at 3.89 Å and 2/3 at 5.51 Å (0.7 μB on Co), +50. With each relaxed and with the full k-points, the best other state of short period (2/3 at 3.89 Å and none at 5.51 Å) lies 49 meV per Co higher. An order that turns over less often, as with two layers up and two down, or unevenly, as with one spin in four, lies closer to parallel spins, at +30 meV per Co with the full k-points, but isn't counted as the best other state. At least one more order whose period is longer than the shortest in its direction lies closer too, and isn't counted either. The list leaves out further states, from +52 up.", "Band gap (PBE): none, so it is a metal. The density of states at the Fermi level, averaged over about 0.1 eV, is 0.34 per eV per atom. Its spin polarisation is 97%, in favour of the majority spin. It is on the verge of being a half-metal, and isn't counted as one: the minority spin has a gap of 1.24 eV, with the Fermi level within 0.05 eV of its upper edge."]}, "run_times": {"this_calculation": ["PBE single point, 9 runs (12 atoms): from 4 s (250 k-points, light settings) to 40 s (250 k-points, spin-polarised, light settings) on 4 vCPUs (Intel Xeon), summing to 2.4 min.", "PBE single point, 11 runs (spin-polarised): from 7 s (12 atoms, 250 k-points, light settings) to 45 s (24 atoms, 5×5×5 k-mesh, light settings) on 16 vCPUs, summing to 4.3 min.", "PBE relaxation, 3 runs (spin-polarised): from 9 s (12 atoms, 250 k-points, 5 steps) to 3.3 min (24 atoms, 144 k-points, 6 steps) on 16 vCPUs, summing to 4.5 min.", "PBE relaxation (12 atoms, 250 k-points, 7 steps): 28 s on 4 vCPUs (Intel Xeon).", "PBE single point with band energies (12 atoms, 9×9×9 k-mesh, bands at 98 k-points, spin-polarised): 11 s on 16 vCPUs (AMD EPYC).", "PBE single point with band energies (12 atoms, 9×9×9 k-mesh, bands at 12 k-points, spin-polarised): 37 s on 4 vCPUs (Intel Xeon).", "Together these used 2.6 vCPU-hours."]}}